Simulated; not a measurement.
{"formula": "Cs2LiFeBr6", "space_group": "Fm-3m", "property": "band gap", "method": {"name": "HSE06, without phonons or spin–orbit coupling", "program": "dft", "known_error": "In our tests on 44 magnetic insulators of 3d metals, HSE06 missed the measured gap, mostly an edge of absorption, by 0.7 eV on average, and was usually too wide."}, "notes": ["Whether the gap is direct is judged in the zone of the magnetic cell, which is twice as large as the crystal's primitive cell and folds its bands.", "The remaining notes are on the crystal's structure and ground state.", "r²SCAN+U+rVV10 can choose the wrong magnetic order, or give one to a crystal that really has none."], "values": {"band_gap_eV": 2.31, "gap_type": "direct", "least_direct_gap_eV": 2.31, "sizes_of_the_largest_moments_within_atomic_spheres_μB": {"Fe": 4.08}}, "structure": {"cell": {"a": 10.62}, "sites": [["Cs", "8c", 0.25, 0.25, 0.25], ["Li", "4a", 0, 0, 0], ["Fe", "4b", 0.5, 0.5, 0.5], ["Br", "24e", 0.2587, 0, 0]], "relaxed_in": "r²SCAN+U+rVV10 (U = 2.5 eV on Fe)", "starting_structure": "a calculated one from the Alexandria database"}, "ground_state": {"method": "r²SCAN+U+rVV10", "program": "dft", "energy_above_hull_meV_per_atom": 12, "band_gap_eV": 1.44, "magnetic_order": "antiferromagnetic"}, "run_times": {"this_property": ["HSE06 single point with band energies (20 atoms, 18 k-points, bands at 5 k-points, spin-polarised): 55 s on 16 vCPUs (Intel Xeon)."]}}